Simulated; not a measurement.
{"formula": "LiLuCu2F8", "space_group": "I422", "property": "relaxed structure and formation energy", "method": {"name": "r²SCAN+U (U = 3 eV on Cu)", "program": "dft", "known_error": "On oxides, oxysalts and halides of mono- and divalent Cu in our tests, each left out of the fit of its elements' energies, it missed measured formation enthalpies by 0.02 eV per atom on average. Its competing phases and elements may have used any of our builds. Put on one zero, their energies agreed within 0.13 meV per atom in nine of ten, but about one magnetic run in fifty ended in another state."}, "notes": ["A learned potential took the relaxation's first steps, and DFT finished it. No distortion of lower symmetry was looked for, except any that an order of spins or orbitals brings, so the crystal may be unstable against one.", "The hull is built from a list of measured and predicted phases of these elements, in the same method. Most of those were relaxed by a learned potential and then loosely by DFT, which in a few left the potential's cell as it was.", "The energies of the metals with a U, and of O₂, F₂ and Cl₂, each have a shift that is fitted to measured formation enthalpies.", "The formation energy is relative to bcc Li, hcp Lu (ferromagnetic in r²SCAN, unlike the real metal; the moments lower that metal by about 25 meV per Lu atom), Cu's fitted energy and F₂'s fitted energy.", "Our list of phases has no other structure of this formula, so none was compared.", "Its gap is called direct or indirect in the zone of the magnetic cell, which is twice as large as the crystal's primitive cell and folds its bands.", "In our tests on five chlorides and bromides, the gap in r²SCAN with a U was up to 1.5 eV too narrow. We have tested no fluoride, whose gap may be several eV too narrow.", "r²SCAN+U can choose the wrong magnetic order, or give one to a crystal that really has none."], "caution": "Some of these results are doubtful; see the notes after them.", "structure": {"cell": {"a": 5.194, "c": 10.136}, "sites": [["Li", "2a", 0, 0, 0], ["Lu", "2b", 0, 0, 0.5], ["Cu", "4d", 0, 0.5, 0.25], ["F", "16k", 0.1819, 0.3099, 0.6197]], "relaxed_in": "r²SCAN+U (U = 3 eV on Cu)", "before_relaxation": {"source": "a calculated one, made by putting other elements into a structure from the Materials Project or the Crystallography Open Database and relaxing it with the learned potential PET-OMat", "space_group": "I422", "cell": {"a": 5.272, "c": 10.211}, "sites": [["Li", "2a", 0, 0, 0], ["Lu", "2b", 0, 0, 0.5], ["Cu", "4d", 0, 0.5, 0.25], ["F", "16k", 0.1764, 0.3089, 0.6182]]}}, "values": {"formation_energy_eV_per_atom": -2.919, "energy_above_hull_meV_per_atom": 31, "band_gap_eV": 3.73, "gap_is_direct": false, "least_direct_gap_eV": 3.75, "density_g_per_cm3": 5.6, "volume_Å3_per_atom": 11.39, "magnetic_order": "antiferromagnetic", "kind_of_order_is_decided_in_this_method": true, "net_moment_μB_per_formula_unit": 0.0, "dimensions_of_bonding": 3, "is_polar": false, "nearest_neighbours_Å": {"Cu–F": 1.9, "Lu–F": 2.23, "Li–F": 2.28}, "neighbours": {"Li": "8 F at 2.28 Å", "Lu": "8 F at 2.23 Å", "Cu": "8 F (4 at 1.90 and 4 at 2.66 Å) [CuF₄ square]", "F": "2 Cu at 1.90 and 2.66 Å, 1 Lu at 2.23 Å and 1 Li at 2.28 Å"}, "shortest_distances_of_other_pairs_Å": {"Li–Cu": 3.63, "Lu–Cu": 3.63, "Li–Lu": 3.67, "Cu–Cu": 3.67}, "lowest_mixture_of_other_formulas": [{"formula": "CuF2", "space_group": "P2_1/c", "share_of_atoms": 0.5, "formation_energy_eV_per_atom": -1.878, "structure_is_from": "the Materials Project"}, {"formula": "LiLuF4", "space_group": "C2/c", "share_of_atoms": 0.5, "formation_energy_eV_per_atom": -4.022, "structure_is_from": "the Materials Project"}], "energy_above_that_mixture_meV_per_atom": 31}, "notes_on_the_results": {"notes": ["Through its 8 F, Li shares edges with 4 Lu and 8 Cu. Through its 8 F, Lu shares edges with 4 Li and 8 Cu. Through its 8 F, Cu shares edges with 4 Li, 4 Lu and 4 Cu.", "Occupations of the d shells' natural orbitals, out of 1 for each spin, with U = 3 eV on Cu: Cu, majority 1.00 × 2, 0.99 × 3 and minority 1.00 × 3, 0.98, 0.22.", "The electrons with a U may settle in several states, and this is the lowest that a search found in this cell."]}, "run_times": {"relaxation_and_ground_state": ["r²SCAN+U single point, 17 runs: from 10 s (12 atoms, 75 k-points, light settings) to 44 s (12 atoms, 288 k-points, spin-polarised) on 4 vCPUs (Intel Xeon), summing to 7.0 min.", "r²SCAN+U single point (24 atoms, 144 k-points, spin-polarised): 20 s on 16 vCPUs (Intel Xeon).", "r²SCAN+U search for the lowest filling of the orbitals, 2 runs (spin-polarised, light settings): 18 s (24 atoms, 8 k-points) and 21 s (12 atoms, 16 k-points) on 4 vCPUs (Intel Xeon).", "r²SCAN+U relaxation (12 atoms, 75 k-points, spin-polarised, 6 steps): 38 s on 4 vCPUs (Intel Xeon).", "r²SCAN+U single point with band energies, 2 runs (24 atoms, 144 k-points, spin-polarised): 36 s (bands at 27 k-points) and 39 s (bands at 44 k-points) on 16 vCPUs (Intel Xeon).", "Together these used 58 vCPU-minutes."]}}